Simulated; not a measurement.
{"formula": "Ba13Sr2", "space_group": "P-1", "property": "orbital make-up of the electronic states", "method": {"name": "r²SCAN, with Löwdin's projections of the states", "program": "our DFT code", "known_error": "In our tests on 61 crystals, our DFT code and VASP agreed within 0.05 eV on a centre and 1 point on a share nine times in ten, but another choice of orbitals often changes a share by 10 to 60% of itself, and typically moves a centre by 0.1 eV, or by 0.3 for an early metal's d and 0.7 for a metal's p."}, "notes": ["Our DFT code projects the states on free atoms' orbitals, made orthogonal by Löwdin's method, and our own script averages over energy, so counts and shares are approximate.", "A shell's centre is the mean energy of the middle 80% of its filled states, over all its element's atoms, and its marks are the means around their 10% and 90% points. Its count includes its share of the bonds, so a formally empty shell has one too.", "Energies are from the Fermi level, and states are counted down to −17 eV. A shell may have gaps between its marks, so its centre is a mean and needn't be a level. Weight in a distant band can pull a mark far out, and the centre too.", "Densities of states are of both spins, and are converged to about 5%, except beside narrow peaks and in dips. Those at the Fermi level are averaged over about 0.1 eV, so beside a steep edge they take in its tail.", "The rest of the states lies in shells that aren't named, such as most elements' outer s, or in no orbital, as between the atoms. Most metals' empty p shells aren't projected on, so their neighbours' counts and shares take in part of that weight.", "The empty d shells of Ba and Sr are projected on for the shares, and not for the counts.", "The d shells of Ba and Sr are wide enough to take in part of the neighbours' states, so their weight at the Fermi level can be too high.", "These states are calculated without spin–orbit coupling, which would split Ba 5p."], "caution": "The crystal's structure or ground state is in some doubt; see the notes after the results.", "values": {"filled_shells": {"Ba 5p": {"electrons_per_atom": 6.0, "centre_eV": -14.72, "lower_mark_eV": -14.9, "upper_mark_eV": -14.6}}, "mean_states_per_eV_per_atom_in_ranges_from_the_fermi_level": {"−1.5 to 0 eV": 1.09, "−0.3 to 0 eV": 1.19, "0 to 0.3 eV": 0.98, "0 to 1.5 eV": 2.09}, "shares_at_the_fermi_level_percent": {"Ba 5d": 75, "Sr 4d": 9, "the rest": 16}}, "structure": {"cell": {"a": 8.248, "b": 11.335, "c": 11.444, "alpha": 67.07, "beta": 81.78, "gamma": 83.71}, "sites": [["Ba", "1a", 0, 0, 0], ["Ba", "2i", 0.1331, 0.7959, 0.4686], ["Ba", "2i", 0.1994, 0.2013, 0.1993], ["Ba", "2i", 0.2649, 0.5977, 0.933], ["Ba", "2i", 0.3336, 0.0023, 0.6646], ["Ba", "2i", 0.3935, 0.4037, 0.3992], ["Ba", "2i", 0.4664, 0.7996, 0.1342], ["Sr", "2i", 0.068, 0.3989, 0.733]], "relaxed_in": "r²SCAN", "starting_structure": "a calculated one from the Alexandria database"}, "ground_state": {"method": "r²SCAN", "program": "our DFT code", "energy_above_hull_meV_per_atom": 0, "magnetic_order": "ferromagnetic", "kind_of_order_is_decided_in_this_method": false}, "notes_on_the_results": {"notes": ["Within 1.5 eV of the Fermi level the density of states, per eV and atom and averaged over about 0.1 eV, is highest (3.06) at +1.10 eV. Within 1.5 eV of the Fermi level it is lowest (0.51) at the lower end of that range.", "The remaining notes are on the crystal's structure and ground state.", "The magnetic order is undecided, since a rougher run with opposed spins, which are slight within the atomic spheres, ended near or below parallel spins and wasn't followed up. DFT often gives a metal weak moments that the real one lacks, so this one's may not be real."]}, "run_times": {"this_property": ["Our DFT code, r²SCAN single point with density of states, with its SCF unconverged, 2 runs (15 atoms, 80 k-points, 392-point k-mesh for the density of states, spin-polarised): 12 to 17 min each on 16 vCPUs (AMD EPYC).", "Our DFT code, r²SCAN single point with density of states, 2 runs (15 atoms, 80 k-points, 392-point k-mesh for the density of states, spin-polarised): 19 to 20 min each on 32 vCPUs (AMD EPYC).", "Together these used 29 vCPU-hours.", "Of these, the runs added for the analysis of the shells (methods run: r²SCAN) used 15 vCPU-hours.", "Of these, the runs added for the analysis of the Fermi level (methods run: r²SCAN) used 14 vCPU-hours.", "A calculation may also rest on runs that weren't added for it."]}}